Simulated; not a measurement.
{"formula": "BaGa2Sb2", "space_group": "R-3m", "property": "optical response and colour of a metal", "method": {"name": "r²SCAN+rVV10", "program": "dft", "known_error": "In our tests on 21 metals, its reflectance near 633 nm missed the measured one by 4 percentage points in the median, but by 19 to 28 in copper, TiN and AuAl₂, and in an earlier test by 38 in VN."}, "notes": ["The spectrum is that of independent particles, without local fields or spin–orbit coupling. The free electrons' damping isn't calculated, but taken as 0.1 eV. The transitions between bands are smeared by 0.1 eV, and their lifetimes, which would smooth peaks and dips, are left out.", "A reflectance is a flat surface's at normal incidence, and the colour is that of its mirror reflection in daylight. They and ε are means over polarisations. The film is free-standing and has that mean ε, and the sunlight is AM1.5G. The sphere is far smaller than the wavelength, and a value for a range is a mean over photon energy.", "The remaining notes are on the crystal's structure and ground state.", "The ground state's two gaps alone don't show whether spin–orbit coupling has inverted the bands."], "caution": "Some of these results are doubtful; see the notes after them.", "values": {"unscreened_plasma_energy_of_free_electrons_eV": null, "polarisation_of_plasmon_and_onset": "none, as they are those of the mean ε", "lowest_plasmon_eV": null, "interband_onset_eV": null, "reflectance_percent": {"450 nm": 45, "550 nm": 45, "633 nm": 46, "650 nm": 46}, "permittivity_at_633_nm": {"ε1": 16, "ε2": 15}, "interband_ε2": {"0.5 eV": 2.5, "0.75 eV": 2.5, "1 eV": 3.4, "1.25 eV": 5.2, "1.5 eV": 9.5, "2 eV": 15, "3 eV": 20, "5 eV": 8.3}, "colour_CIELAB": {"L*": 73, "a*": 1, "b*": -1, "C*": 1}, "sunlight_absorbed_by_an_opaque_piece_percent": 56, "daylight_through_a_10_nm_film_percent": 27, "width_of_hyperbolic_range_eV": 0.0, "absorption_of_a_small_sphere_in_water_um2_per_um3": {"400 to 700 nm": 9.0, "700 to 1350 nm": 1.7}, "mean_interband_ε2_from_800_to_2500_nm": 4.4}, "structure": {"cell": {"a": 4.424, "c": 27.201}, "sites": [["Ba", "3a", 0, 0, 0], ["Ga", "6c", 0, 0, 0.4553], ["Sb", "6c", 0, 0, 0.2468]], "relaxed_in": "r²SCAN+rVV10", "starting_structure": "a calculated one from the Alexandria database"}, "ground_state": {"method": "r²SCAN+rVV10", "program": "dft", "energy_above_hull_meV_per_atom": 60, "magnetic_order": "none"}, "notes_on_the_results": {"notes": ["In this method it is a semimetal, whose few free carriers depend on how the Fermi level is smeared. Their plasma energy comes out about 0.2 eV (0.2 across c and 0.3 along c), which is too rough to count as a value, and the plasmon gets none either.", "Up to 8 eV, the mean ε₂ of the transitions between bands has a local peak of 22 at 3.2 eV. It is already over 1 at 0.3 eV, the lowest energy that is looked at, so no onset is given.", "The absorption of a small sphere of it in water has no strong, clear peak between 0.5 and 5 eV, but rises to 58 μm² per μm³ by 5 eV. The sphere's plasmon needs ε₁ near −3.5 and a small ε₂.", "From 3.29 eV to 4.52 eV, ε₁ is negative for one polarisation and positive for another. But to count as hyperbolic it has to be larger in size than ε₂ in both, and no such range is 0.05 eV wide. Within that stretch it comes nearest at 3.72 eV, where ε is −5.0 + 16i across c and 7.2 + 12i along c.", "The remaining notes are on the crystal's structure and ground state.", "The crystal lies 60 meV per atom above another structure of this formula, a measured one (COD 4319982) in space group Pnma.", "The ground state's bands, in r²SCAN+rVV10, touch or overlap only slightly, and that functional can close a real gap."]}, "run_times": {"this_property": ["r²SCAN+rVV10 single point with independent-particle optics (5 atoms, 256 k-points, 80 bands, k·p interpolation between the k-points): 39 s on 4 vCPUs (Intel Xeon)."]}}